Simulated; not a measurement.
{"formula": "GdSbI6", "space_group": "C2", "property": "effective masses", "method": {"name": "r²SCAN+rVV10 without spin–orbit coupling or phonons, as the bare bands' conductivity masses, averaged over each edge's carriers at 300 K", "program": "The DFT code and BoltzTraP2 26.3.1"}, "notes": ["The layers lie in the ab plane.", "A carrier's mass is the harmonic mean over directions.", "The distance to the next band is the least at one k-point, among the states within 0.1 eV of the edge.", "A density-of-states mass is that of one band with both spins which would hold as many carriers.", "Spin–orbit coupling on its heavy atoms can change the masses markedly.", "The moments are held in their order, which a real crystal may have lost at 300 K. Another order, even of nearly the same energy, can halve or double a heavy mass.", "Values are capped at 50 mₑ. A heavier mass is only rough, and the interpolation's noise can make it far too light.", "Coordinates of k are in the reciprocal axes of the conventional cell.", "The remaining notes are on the crystal's structure and ground state.", "The gap of a halide in r²SCAN+rVV10 is typically 25 to 35% too narrow, by our tests.", "With spin–orbit coupling a gap in r²SCAN+rVV10 is usually too narrow, so it needn't be nearer the real one than the gap without.", "r²SCAN+rVV10 can choose the wrong magnetic order, or give one to a crystal that really has none."], "caution": "Some of these results are doubtful; see the notes after them.", "values": {"electron_mass_mₑ": "over 50", "electron_masses_by_direction_mₑ": {"along a": "over 50", "along b": "over 50", "normal to the ab plane": "over 50"}, "electron_mass_within_layers_mₑ": "over 50", "electron_density_of_states_mass_mₑ": 25, "effective_density_of_conduction_states_at_300_K_per_cm3": 3.1e+21, "conduction_bottom_at": "near k = (0.67, 0, −0.2)", "distance_to_the_next_conduction_band_of_its_spin_eV": 0.0, "distance_to_the_conduction_bottom_of_the_other_spin_eV": 0.32, "hole_mass_mₑ": 1.3, "hole_masses_by_direction_mₑ": {"at 5° from the normal to the bc plane": 0.83, "at 5° from c": 1.6, "along b": 2.0}, "hole_mass_within_layers_mₑ": 1.2, "hole_density_of_states_mass_mₑ": 2.6, "effective_density_of_valence_states_at_300_K_per_cm3": 1e+20, "valence_top_at": "near k = (0.23, 0.23, 0.21)", "distance_to_the_next_valence_band_of_its_spin_eV": 0.31, "distance_to_the_valence_top_of_the_other_spin_eV": 0.02}, "structure": {"cell": {"a": 7.519, "b": 13.012, "c": 7.381, "beta": 109.67}, "sites": [["Gd", "2a", 0, 0, 0], ["Sb", "2a", 0, 0.6667, 0], ["I", "4c", 0.2426, 0.8324, 0.2557], ["I", "4c", 0.246, 0.6648, 0.7494], ["I", "4c", 0.2499, 0.0036, 0.7484]], "relaxed_in": "r²SCAN+rVV10", "starting_structure": "a calculated one from the Open Quantum Materials Database"}, "ground_state": {"method": "r²SCAN+rVV10", "program": "dft", "energy_above_hull_meV_per_atom": 4, "magnetic_order": "ferromagnetic", "kind_of_order_is_decided_in_this_method": false}, "notes_on_the_results": {"notes": ["Electrons, whose edge lies at a point near k = (0.67, 0, −0.2): 96 mₑ along a, 110 along b and 550 normal to the ab plane, with a harmonic mean of 140. Within the layers the mass runs from 96 mₑ along a to 110 along b, with a harmonic mean of 100. Their density-of-states mass, that of one band with both spins which would hold as many carriers as all their valleys do, is 24.9 mₑ. At the edge's own wavevector, the next band of its spin lies 0.02 eV higher. Among the states within 0.1 eV of the edge, that vertical distance falls to zero. The other spin's edge lies about 0.32 eV higher.", "HSE06 puts the conduction bottom at zone-boundary point k = (0.5, 0.5, −0.5), so the electrons' masses may differ from these.", "HSE06 puts the valence top near k = (0.24, 0.06, 0.23), so the holes' masses may differ from these.", "The conduction bottom is probably gadolinium's empty 4f level, as it chiefly was in 161 of the 162 similar crystals with such heavy electrons whose edges we analysed. The electrons' masses then depend strongly on where that level falls, and in one repeat a second code's was nearly three times as heavy.", "The remaining notes are on the crystal's structure and ground state.", "The magnetic order is undecided, since the lowest states are too close to rank with confidence. The spins lie 7.4 Å or more apart and hardly couple, so they would be paramagnetic at all but the lowest temperatures."], "on_the_method": {"known_error": "We have no test on magnets or on bands as narrow as its electrons', whose masses depend strongly on the functional, and whose real carriers often hop as small polarons."}}, "run_times": {"this_property": ["r²SCAN+rVV10 single point with band energies, 6 runs (8 atoms, 180 k-points, spin-polarised): from 20 s (bands at 55 k-points) to 84 s (bands at 320 k-points) on 16 vCPUs, summing to 4.4 min.", "BoltzTraP2, band interpolation and Boltzmann transport (8 atoms, 16 bands, 541 irreducible k-points): 15 s on 4 vCPUs (AMD EPYC).", "Together these used 72 vCPU-minutes."]}}